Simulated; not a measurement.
{"formula": "RuIn2", "space_group": "P4/mmm", "property": "optical response and colour of a metal", "method": {"name": "r²SCAN", "program": "dft", "known_error": "In our tests on 21 metals, its reflectance near 633 nm missed the measured one by 4 percentage points in the median, but by 19 to 28 in copper, TiN and AuAl₂, and in an earlier test by 38 in VN."}, "notes": ["The spectrum is that of independent particles, without local fields or spin–orbit coupling. The free electrons' damping isn't calculated, but taken as 0.1 eV. The transitions between bands are smeared by 0.1 eV, and their lifetimes, which would smooth peaks and dips, are left out.", "A reflectance is a flat surface's at normal incidence, and the colour is that of its mirror reflection in daylight. They and ε are means over polarisations. The film is free-standing and has that mean ε, and the sunlight is AM1.5G. The sphere is far smaller than the wavelength, and a value for a range is a mean over photon energy.", "The lowest plasmon is taken as the first energy at which ε₁ rises through zero with an ε₂ under 2, or under 5 if that zero is sharp. The strongest peak of energy loss can lie far higher. Over 8 eV ε₁ often grazes zero, so the plasmon can be many eV wide, and another zero could have counted. Its energy hasn't been tested against measurement."], "values": {"unscreened_plasma_energy_of_free_electrons_eV": 5.83, "least_unscreened_plasma_energy_over_polarisations_eV": 5.03, "polarisation_of_plasmon_and_onset": "across c", "lowest_plasmon_eV": 12.47, "interband_onset_eV": null, "reflectance_percent": {"450 nm": 29, "550 nm": 30, "633 nm": 36, "650 nm": 37}, "permittivity_at_633_nm": {"ε1": 1.0, "ε2": 5.9}, "interband_ε2": {"0.5 eV": 15, "0.75 eV": 7.4, "1 eV": 4.4, "1.25 eV": 4.2, "1.5 eV": 5.1, "2 eV": 5.5, "3 eV": 6.2, "5 eV": 13}, "colour_CIELAB": {"L*": 62, "a*": 4, "b*": 3, "C*": 5}, "sunlight_absorbed_by_an_opaque_piece_percent": 48, "daylight_through_a_10_nm_film_percent": 55, "width_of_hyperbolic_range_eV": 0.0, "absorption_of_a_small_sphere_in_water_um2_per_um3": {"400 to 700 nm": 21, "700 to 1350 nm": 13}, "mean_interband_ε2_from_800_to_2500_nm": 6.4}, "structure": {"cell": {"a": 4.554, "c": 3.045}, "sites": [["Ru", "1a", 0, 0, 0], ["In", "2e", 0, 0.5, 0.5]], "relaxed_in": "r²SCAN", "starting_structure": "a calculated one from the Alexandria database"}, "ground_state": {"method": "r²SCAN", "program": "dft", "energy_above_hull_meV_per_atom": 48, "magnetic_order": "none"}, "notes_on_the_results": {"notes": ["The free electrons' plasma energy is 5.83 eV (6.2 across c and 5.0 along c). The plasmon is given for light polarised across c, where the crystal conducts best. That polarisation's ε₁ first rises through zero at 2.12 eV, but with an ε₂ of 5.9 that is too damped to count as a plasmon. The lowest zero that is sharp, or has little loss, is the plasmon at 12.47 eV.", "Up to 8 eV, the mean ε₂ of the transitions between bands has a local peak of 15 at 4.1 eV. For light polarised across c, the ε₂ of the transitions between bands is already over 1 at 0.3 eV, the lowest energy that is looked at, so no onset is given. A clear window, in which it stays under 1 just above the plasmon, is looked for only where the plasmon lies under 5 eV.", "At 633 nm, by axis, ε is −1.5 + 6.0i across c and 6.0 + 5.8i along c. Depending on the polarisation, it reflects 40% across c and 27% along c, a contrast of 13 points.", "Between 0.5 and 5 eV, a small sphere of it in water absorbs with its most prominent peak at 1.88 eV, where its cross-section for each volume is 25 μm² per μm³ and ε is −2.3 + 6.1i for the polarisation that absorbs most. By 5 eV that cross-section has risen further, to 38. The sphere's plasmon needs ε₁ near −3.5 and a small ε₂.", "From 1.40 eV to 2.11 eV, ε₁ is negative for one polarisation and positive for another, and that is the widest of several such stretches. But to count as hyperbolic it has to be larger in size than ε₂ in both, and no such range is 0.05 eV wide. Within that stretch it comes nearest at 1.69 eV, where ε is −4.6 + 6.7i across c and 3.8 + 5.4i along c."]}, "run_times": {"this_property": ["r²SCAN single point with independent-particle optics (3 atoms, 882 k-points, 441-point k-mesh for the optics, 47 bands, k·p interpolation between the k-points): 14 s on 4 vCPUs (AMD EPYC)."]}}